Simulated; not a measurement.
{"formula": "BeInF5", "space_group": "C2/c", "property": "band gap", "method": {"name": "HSE06, without phonons or spin–orbit coupling, but for the values that name the coupling", "program": "dft"}, "structure": {"cell": {"a": 7.79, "b": 7.226, "c": 7.664, "beta": 118.93}, "sites": [["Be", "4e", 0, 0.1451, 0.25], ["In", "4c", 0.25, 0.25, 0], ["F", "4e", 0, 0.6599, 0.25], ["F", "8f", 0.106, 0.2678, 0.1668], ["F", "8f", 0.1519, 0.0205, 0.4209]], "relaxed_in": "r²SCAN", "starting_structure": "a calculated one from the Alexandria database"}, "values": {"band_gap_eV": 7.59, "gap_type": "direct", "valence_top_at": "Γ", "conduction_bottom_at": "Γ", "least_direct_gap_eV": 7.59, "band_gap_with_spin_orbit_eV": 7.59}, "ground_state": {"method": "r²SCAN", "program": "dft", "energy_above_hull_meV_per_atom": 12, "band_gap_eV": 6.15, "magnetic_order": "none"}, "notes_on_the_results": {"notes": ["Spin–orbit coupling doesn't change the gap in r²SCAN on this structure, and so is taken not to change HSE06's."], "on_the_method": {"known_error": "In our tests on 19 halides to which it gave over 6 eV, HSE06 was 2 eV narrower than the measured gap on average."}}, "run_times": {"this_property": ["HSE06 single point with band energies (14 atoms, 45 k-points, bands at 6 k-points): 17 s on 16 vCPUs (Intel Xeon).", "r²SCAN+SOC single point with band energies (14 atoms, 63 k-points, with a search for the band edges over many further k-points): 6 s on 16 vCPUs (AMD EPYC).", "Together these used 6.1 vCPU-minutes.", "Of these, the runs added for a study of the band edges with spin–orbit coupling (methods run: r²SCAN+SOC) used 96 vCPU-seconds.", "A calculation may also rest on runs that weren't added for it."]}}